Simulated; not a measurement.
{"fragment": "Ir(hfac)(CO)2", "formula": "IrC7HO4F6", "covered_by": "NH*, 14 in the cell, or 7.7 a nm²", "abbreviations": {"hfac": "hexafluoroacetylacetonate, C5HO2F6"}, "face": "Ir(211)", "about": "Part of a network of reactions for the thermal atomic layer deposition of Ir on itself. The slab was cut from the crystal at rev-vdW-DF2's lattice (a = 3.859 Å), and is 8.5 Å thick, with its lowest 50% of atoms held. It has (111) terraces three atoms wide, between (100) steps. In rev-vdW-DF2's tests of this slab with Cl, CO and an adatom, a finer k-mesh than the energies' moved an energy of adsorption by up to 0.008 eV (0.4%), a wider cell (where the site was the same) by 0.009 eV (0.5%), and more held layers by 0.02 eV (1.2%), where the percentages are of those energies' mean size.", "method": "Plane-wave PAW DFT in our DFT code. rev-vdW-DF2 made the structures and vibrations, from starts that learned potentials proposed, and r²SCAN+rVV10, optB88-vdW and RPBE are single points on those structures. optB88-vdW is close kin to rev-vdW-DF2, so their agreement shows little. RPBE has no dispersion, so it binds large fragments too weakly, to the slab and to each other. A star marks what is adsorbed. Energies are electronic, with no zero-point energy unless they say so. PET-MAD ran with D3 dispersion. The slab is Ir120, with its lowest 60 atoms held, in a cell of 1.82 nm² by 27.5 Å, with a dipole correction. Its k-mesh is 2×2 shifted for structures and 2×2 shifted for energies, which are extrapolated from a Gaussian smearing of 0.2 eV. Each energy had a search for lower electronic states. rev-vdW-DF2's also tested for a magnet, and the other methods have spin only where it found one. In a bond or a structure the slab's atoms are marked (s) and the layer's (l), and z is from the slab's highest atom under the layer alone. Atoms count as bonded within 1.22 times the sum of their covalent radii plus 0.1 Å, and hollows of different stacking aren't told apart. Wavenumbers are with the slab held still, so by the reduced mass the stretch of a bond to one of its atoms is too low, by up to about half where that atom is much the lighter. The layer is held still too, so the stretch of a heavy atom's bond to one of its light atoms can be several times too low. The layer's copies are spectators, and whatever the equation names is added to them. Every structure has that same count, which stay whole on the slab but are arranged anew, and its energy is taken against the layer alone, as its own search arranged it, which needn't be the lowest way. What is added can squeeze the spectators into the rest of a small cell, which can cost more than on a wide face at this coverage. Only a metal atom that is added, bare or in a complex, may bond to spectators, and not if one of its ligands is their like. Any other bond to one counts as another species, and so as another step. Whether such a layer would form, or last at a process's temperature, isn't tested here.", "the_layer_alone_in_rev-vdW-DF2": {"copies_by_their_bonds": {"N to 2 Ir": 7, "N to 3 Ir": 7}}, "known_errors": ["Against 9 binding energies of H, O and small molecules on Ru, Rh and Ir, derived from measurements, the mean absolute error was 0.33 eV (29% of the mean size) in rev-vdW-DF2, 0.49 (43%) in r²SCAN+rVV10, 0.33 (29%) in optB88-vdW and 0.29 (25%) in RPBE. In rev-vdW-DF2, all of them were too strong. RPBE's error is mostly that of NH₃ and two alkanes, which it binds too weakly or not at all. In rev-vdW-DF2, 7 differences between them of over 0.2 eV (0.61 on average) were 25% off, and 100% had the right sign. So rev-vdW-DF2 missed our pass mark (0.2 eV and 25%, with differences under 50% off and 85% right in sign). Trends between faces are barely tested. No measured case had a halogen, a precursor or a large ligand, or was on Mo or a compound.", "In all 26 whole reactions that were checked against tabulated enthalpies (of metal halides, carbonyls and RuO₄), all four methods put the way from the gaseous precursor to the film too far uphill, by a mean 1.6 to 1.9 eV a molecule (47% to 57% of the mean size). Their spread doesn't show this error, and how it's shared among the steps is unknown.", "That check is of clean faces. Among spectators only two values were checked, water's binding among O on Ru and CO's barrier to burning among O on Rh (with 0.44 of a layer, against the measured 0.5), and the mean absolute error was 0.18 eV (20% of the mean size) in rev-vdW-DF2, 0.33 (37%) in r²SCAN+rVV10, 0.18 (21%) in optB88-vdW and 0.27 (30%) in RPBE. These are too few for a pass.", "A lower arrangement may exist. A fragment that is no step's reactant has seldom had such a start.", "Of 161 random states and tops on covered faces, a search twice as long from another seed found one lower by over 0.1 eV for 29 (18%), by 1.12 eV at most, and only a higher one for 25. It found one for 1 of the 2 that had none.", "In 14 random cases with no spin in the narrower cells, VASP's r²SCAN+rVV10 gave the saddles' heights over their two ends within 0.008 eV of this program's on average (1.0% of their mean size), and 0.04 eV at worst."], "search": "The learned potential PET-MAD relaxed 56 starts, and then 48 changes to the lowest. The starts brought the free molecule down onto the layer or into a hole in it, or took its poses from the clean face, so a lower form may lie behind a barrier. Some were set aside, as it broke up (6 starts); two spectators came within bonding distance (5 starts). Another learned potential relaxed the lowest again. DFT relaxed 5 of the proposed structures.", "reaction": "Ir(hfac)(CO)2(g) → Ir(hfac)(CO)2*", "its_energy_eV": {"covered": {"rev-vdW-DF2": -1.62, "r²SCAN+rVV10": -2.16, "optB88-vdW": -1.76, "signs": "differ, but only by RPBE's"}, "clean": {"rev-vdW-DF2": -4.2, "r²SCAN+rVV10": -5.01, "optB88-vdW": -4.12, "RPBE": -1.64}}, "rise_from_the_clean_face_eV": {"rev-vdW-DF2": 2.58, "r²SCAN+rVV10": 2.86, "optB88-vdW": 2.37, "signs": "agree"}, "entrance": "PET-MAD pressed the molecule through the layer onto the slab and lifted it off in several ways, and DFT relaxed only the highest point of the lowest one or two, with the height of its centre held and springs that keep its bonds from stretching far, which can raise it. A point whose layer then moved by over 0.8 Å is passed over, so the easiest way in may be lower. It lay 3.8 Å from the slab, and at -0.46 eV against the free molecule in rev-vdW-DF2. So no clear barrier over the gas was seen, but the potential may hide one further in. The layer moved by up to 0.7 Å in that relaxation, so a point further in may lie higher.", "in_rev-vdW-DF2": {"bonded": "Ir to 2 Ir; C to 1 Ir", "bonded_on_the_clean_face": "Ir to 5 Ir; C to 1 Ir (×4); O to 1 Ir", "bonds_to_the_slab_Å": {"Ir1–Ir(s)": [2.74, 2.8], "C4–Ir(s)": [1.94]}, "own_bonds_Å": {"Ir1–C2": 1.82, "C2–O3": 1.16, "Ir1–C4": 2.08, "C4–O5": 1.19, "Ir1–O6": 2.1, "O6–C7": 1.28, "C7–C8": 1.39, "C8–C10": 1.4, "Ir1–O11": 2.07, "C10–O11": 1.27, "C10–C12": 1.53, "C12–F13": 1.37, "C12–F14": 1.36, "C12–F15": 1.34, "C7–C16": 1.53, "C16–F17": 1.35, "C16–F18": 1.35, "C16–F19": 1.36}, "bader_charge_e": -0.6, "bader_charges_e": {"Ir1": 0.74, "C2": 0.93, "O3": -1.12, "C4": 0.78, "O5": -1.11, "O6": -1.07, "C7": 0.76, "C8": -0.02, "C10": 0.8, "O11": -1.07, "C12": 1.73, "F13": -0.63, "F14": -0.62, "F15": -0.64, "C16": 1.73, "F17": -0.63, "F18": -0.62, "F19": -0.62}, "work_function_eV": {"the_layer_alone": 3.64, "with_it": 4.07}, "wavenumbers_cm-1": "22 26 37 38 43 45 58 73 80 86 98 113 123 133 143 182 188 239 243 258 258 318 340 384 414 459 472 479 482 495 506 535 542 570 586 611 654 665 712 721 795 797 915 1030 1046 1086 1113 1127 1137 1208 1241 1434 1486 1523 1753 1958 3132", "to_the_nearest_spectators_Å": ["F15–H(l) 2.43", "F13–H(l) 2.45", "F19–H(l) 2.45"]}, "notes": ["Ir(hfac)(CO)2* is bound differently on the clean face (Ir to 5 Ir; C to 1 Ir (×4); O to 1 Ir), so the two faces' values are of unlike states."], "doubts": ["Some of these results are doubtful; see the notes after them."], "notes_on_the_results": {"doubts": ["In rev-vdW-DF2 1 of 5 starts of Ir(hfac)(CO)2* didn't stay as they were. The lowest of those became Ir(hfac)(CO)* + CO*, 0.36 eV below the given state, which may be short-lived.", "On PET-MAD 7 of 56 starts of Ir(hfac)(CO)2* broke up, so it may split where it reaches the slab, as most of those starts put it in a ready hole in the layer. Its state is only the lowest that stayed whole.", "In rev-vdW-DF2 1 of 4 starts of Ir(hfac)(CO)2* on the clean face didn't stay as they were. The lowest of those became Ir(hfac)(CO)* + CO*, 0.40 eV below the given state, which may be short-lived."]}, "run_times": ["a search for a fragment's layers with the learned potential PET-MAD (200 atoms): 4,865 s on 16 vCPUs (AMD EPYC).", "anneals by molecular dynamics, and relaxations with a learned potential, and not DFT (148 atoms): 34 s on one shared H100.", "relaxations with a learned potential, and not DFT, 2 runs (148 to 167 atoms): 1 to 3 s each on one shared H100.", "rev-vdW-DF2 relaxation of a slab in our DFT code, 9 runs (148 to 167 atoms): 391 to 3,131 s each on 16 vCPUs (AMD EPYC, Intel Xeon).", "rev-vdW-DF2 single point on a slab in our DFT code, with a search for lower electronic states, 7 runs (148 to 167 atoms): 125 to 997 s each on 16 vCPUs (AMD EPYC, Intel Xeon).", "a search for a fragment's poses with the learned potential PET-MAD (139 atoms): 3,022 s on 16 vCPUs (AMD EPYC).", "a search for a fragment's poses among spectators with the learned potential PET-MAD (167 atoms): 2,297 s on 16 vCPUs (Intel Xeon).", "r²SCAN+rVV10 single point on a slab in our DFT code, with a search for lower electronic states, 4 runs (148 to 167 atoms): 312 to 854 s each on 16 vCPUs (AMD EPYC, Intel Xeon).", "optB88-vdW single point on a slab in our DFT code, with a search for lower electronic states, 4 runs (148 to 167 atoms): 103 to 167 s each on 16 vCPUs (AMD EPYC, Intel Xeon).", "RPBE single point on a slab in our DFT code, with a search for lower electronic states, 4 runs (148 to 167 atoms): 74 to 213 s each on 16 vCPUs (AMD EPYC, Intel Xeon).", "rev-vdW-DF2 force constants of an adsorbate by finite differences in our DFT code, 4 runs (167 atoms): 1,426 to 4,868 s each on 16 vCPUs (AMD EPYC, Intel Xeon).", "rev-vdW-DF2 relaxation with a molecule's height held in our DFT code, with the learned potential PET-MAD choosing the steps, 2 runs (167 atoms): 994 to 1,190 s each on 16 vCPUs (AMD EPYC).", "a run of our DFT code that needed more memory (167 atoms): 598 s on 16 vCPUs (Intel Xeon).", "rev-vdW-DF2 single point on a slab in our DFT code, with a search for lower electronic states (167 atoms): 1,035 s on 32 vCPUs (AMD EPYC)."]}